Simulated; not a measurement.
{"what": "Modifying a surface, as before an etch: added N, on a rearranged form of bare C54-TiSi₂(001)", "coverage": "8 N atoms in the cell, which is 5.1 per nm², or 1 for each (1×1) cell of the unreconstructed face", "series": "The coverage changes, through 1, 6, 8, 12, 18 and 24 in the cell.", "method": "Plane-wave PAW DFT in our DFT code, with a smooth cutoff centred on 570 eV, a Γ-centred 3×3 mesh, a dipole correction, and Gaussian smearing of 0.2 eV, extrapolated to zero. Slabs and gases were relaxed in r²SCAN+rVV10. RPBE and rev-vdW-DF2 are single points on the r²SCAN+rVV10 structures and lattice, and of those only rev-vdW-DF2 has dispersion. The cell keeps the untreated lattice, so a modified layer can be strained. Energies have no zero-point, thermal or spin–orbit terms, and none is a barrier. Each slab's energy had a search for lower electronic states, spin-polarised ones included. Each gas is the lowest of a few shapes, in each functional's own lowest spin, which needn't be the measured ground state.", "starting_surface": "Ti₃₂Si₆₄, over 156.7 Å². The slab was cut from the bulk crystal, with 4 atomic layers. The lowest 2 are held at the bulk's places. This four-layer slab takes a slight (2×1) distortion, which is calculated and not a measured one. All that, and any count in its name, describes the surface as it was first made. A further search with nothing added, on learned potentials and then in DFT, found a rearranged form, which is the start here. Its energy against the first, in eV a cell, is -1.05 in r²SCAN+rVV10, -0.67 in RPBE and -0.69 in rev-vdW-DF2. Back bonds broken: 12 Si–Ti and 5 Si–Si. New ones: 1 Ti–Ti, 6 Si–Si and 7 Si–Ti. Atoms other than H, N, O, S and halogens that lie over 1.2 Å from the first places that they best match: 5 Si (up to 3.8 Å; 1 lifted, by up to 1.5) and 2 Ti (up to 3.9 Å). Its top, from which heights count, lies 1.5 Å above the first form's. A real surface needn't have this form.", "search": "Basin hopping with short anneals, on the learned potentials PET-MAD-XS and PET-MAD-S (1.6), which have no spin, tried 6,905 structures, with the added atoms on the surface, in its bonds and beneath it. From the lowest, 200 more were tried on another learned potential. The lowest from a search that began on the surface as it was first made was a start and a candidate too. The lowest structures at a neighbouring coverage (after a further search) and with other added elements were also tried here, first on a learned potential. The surface's own atoms could move, but none was added or lost. A structure didn't count if a molecule had come off, if two like added atoms had bonded, if one lay among the held atoms, or if it stood over 6 Å above the starting top. DFT calculated 21 of them and relaxed 6, with PET-MAD-S choosing the optimiser's steps. DFT ranked them without spin, apart from the few that had a search for lower states, and then tried 18 of the others again with spin. The lowest in this cell needn't be the real surface's form, nor one that it can reach.", "known_errors": "This surface's values haven't been checked against measurements. On elemental metals, r²SCAN+rVV10 overbound 14 measured adatoms by a mean 12% of their bonds (0.41 eV), and RPBE erred by 5%. Against nine measured enthalpies of reactions among main-group gases, the bare electronic energies were off by a mean 2% (0.16 eV) in r²SCAN+rVV10, 8% in RPBE, 5% in rev-vdW-DF2 and 2% in HSE06. Against four of tungsten's fluorides, which also lack spin–orbit coupling, r²SCAN+rVV10 overbound by a mean 7% (0.9 eV). Removal energies haven't been checked against measurements, and aren't etch rates. They can jump by several eV between coverages, with how well the hole heals. Of about 1,600 whose remaining atoms another calculation also reached, a fifth were over 10% lower with the rest in its lowest known form. RPBE's removal energies can be far below the others'. In one test each on Si, TiN and HfO₂, relaxing the slabs in RPBE at its own volume raised them by 1, 5 and 19% (up to 0.65 eV), which closed under a fifth of that difference. A second search, twice as hard and from another seed, ended over 0.05 eV a cell above or below the first in 3 of 78 plain overlayers, and in 33 of 76 rebuilt layers. Those 33 differed by a median 3% of the mean reaction energy (0.04 eV), and four by over 10%. On the same structures and one k-point, VASP differed from our DFT code by a mean 0.7% in both 173 reaction energies (0.01 eV) and 100 removal energies (0.03 eV). Lower structures can still have been missed. A rebuilt layer's shift of levels depends on the structure that its search ended in, which all the methods share. In 76 such layers a second search moved it by a mean 22% (0.24 eV) in r²SCAN+rVV10, and by up to 2 eV, with a change of sign. It moved 78 plain overlayers' shifts by a mean 4%, and seven of those by 0.05 to 0.5 eV.", "lowest_structure_in_r²SCAN+rVV10": "Back bonds broken in the cell: 18. Added atoms that lie beneath a neighbour: 1. Atoms other than H, N, O, S and halogens that lie over 1.2 Å from the starting places that they best match: 2 Si (up to 2.2 Å). New bonds among the surface's own atoms: 1 Ti–Ti.", "reaction_energies_eV (negative is downhill)": [{"reaction": "1/2 N₂(g) → N(surface)", "mean_from_the_starting_surface": {"r²SCAN+rVV10": -1.69, "RPBE": -1.0, "rev-vdW-DF2": -1.54}, "methods_on_its_sign": "they agree", "mean_from_6_to_8_in_the_cell": {"r²SCAN+rVV10": -1.6, "RPBE": -0.82, "rev-vdW-DF2": -1.52}}, {"reaction": "N(g) → N(surface)", "mean_from_the_starting_surface": {"r²SCAN+rVV10": -6.49, "RPBE": -6.05, "rev-vdW-DF2": -6.7}, "methods_on_its_sign": "they agree"}, {"reaction": "NH₃(g) → N(surface) + 3/2 H₂(g)", "mean_from_the_starting_surface": {"r²SCAN+rVV10": -0.7, "RPBE": -0.19, "rev-vdW-DF2": -0.7}, "methods_on_its_sign": "they agree"}], "taking_off_an_atom": {"about": "The energy to take one atom of the surface into the gas, alone or with ligands from within 5 Å. PET-MAD-S ranked up to 12 unlike atoms that have enough within that reach, mostly with only their own and the nearest others, and DFT relaxed what the easiest of those left behind. That had no further search, so each value is an upper bound on its reaction's energy in this cell. A lone atom was taken from a modified site. Bonds and moves are net changes, since a like atom can drop into the hole. Only these products were tried.", "from_this_surface": [{"leaves_as": "Ti(g)", "its_unpaired_electrons_in_r²SCAN+rVV10": 4, "energy_eV": {"r²SCAN+rVV10": 7.3, "RPBE": 6.97, "rev-vdW-DF2": 7.77}, "methods_on_the_sign": "they agree", "bonds_cut": {"Ti–Ti": 3, "Si–Ti": 4, "Ti–N": 1}, "atoms_tried": 5, "largest_move_of_the_rest_Å": 0.59}], "from_the_starting_surface": [{"leaves_as": "Ti(g)", "its_unpaired_electrons_in_r²SCAN+rVV10": 4, "energy_eV": {"r²SCAN+rVV10": 6.74, "RPBE": 6.46, "rev-vdW-DF2": 7.1}, "methods_on_the_sign": "they agree", "bonds_cut": {"Ti–Ti": 1, "Si–Ti": 6}, "atoms_tried": 8, "largest_move_of_the_rest_Å": 0.59}]}, "the_modified_layer": {"about": "All in r²SCAN+rVV10, as means over each group. For the surface's own atoms, two numbers are the values before and after the modification. Bonds are judged by distance. A back bond joins two of the starting surface's atoms, other than H and terminal groups, and counts as broken once it's 25% longer or another atom has gone into it. ICOHP (more negative for a stronger covalent bond, and not a bond energy) and the bond order ICOBI come from our DFT code's own, still provisional projection, and compare only between bonds of the same elements. Bader's charges are left out where their basins are in doubt. Löwdin's depend on the projection, and show only trends.", "added_atoms": [{"atoms": "3 N, bonded to 2 Si and 2 Ti", "height_over_those_Å": 0.69, "Bader_charge_e": -2.19, "Löwdin_charge_e": -0.91, "N–Ti": {"length_Å": 2.214, "range_Å": [2.02, 2.46], "ICOHP_eV": -2.57, "ICOBI": 0.43}, "N–Si": {"length_Å": 1.743, "range_Å": [1.7, 1.79], "ICOHP_eV": -8.23, "ICOBI": 0.83}}, {"atoms": "2 N, bonded to 3 Si", "height_over_those_Å": 0.54, "Bader_charge_e": -2.37, "Löwdin_charge_e": -0.95, "N–Si": {"length_Å": 1.756, "range_Å": [1.7, 1.8], "ICOHP_eV": -7.61, "ICOBI": 0.78}}, {"atoms": "2 N, bonded to 1 Si and 2 Ti", "height_over_those_Å": 0.72, "Bader_charge_e": -1.87, "Löwdin_charge_e": -0.85, "N–Ti": {"length_Å": 1.964, "range_Å": [1.92, 1.99], "ICOHP_eV": -4.62, "ICOBI": 0.82}, "N–Si": {"length_Å": 1.71, "ICOHP_eV": -9.2, "ICOBI": 0.92}}, {"atoms": "1 N, bonded to 3 Si and 2 Ti, with at least one of those over 0.6 Å above it", "height_over_those_Å": 0.27, "Bader_charge_e": -2.36, "Löwdin_charge_e": -0.9, "N–Ti": {"length_Å": 2.425, "ICOHP_eV": -1.22, "ICOBI": 0.22}, "N–Si": {"length_Å": 1.793, "ICOHP_eV": -6.89, "ICOBI": 0.68}}], "lowest_and_highest_added_atom_over_the_starting_top_Å": [-2.96, -0.64], "mean_distance_to_the_nearest_like_added_atom_Å": {"N": 2.76}, "the_surface's_atoms": [{"atoms": "5 Si, bonded to 1 N of the added atoms", "rise_Å": 0.0, "Bader_charge_e": [-0.53, 0.33], "change_of_Löwdin_charge_e": 0.41, "back_bonds_an_atom": {"before": 6.4, "kept": 4.6, "broken": 1.8, "new": {"Si": 0.4, "Ti": 0.4}}, "kept_back_bonds": {"to": "Si, Ti", "length_Å": [2.607, 2.624], "ICOHP_eV": [-2.44, -2.36], "ICOBI": [0.403, 0.373]}}, {"atoms": "1 Si, bonded to 2 N of the added atoms", "rise_Å": 0.49, "Bader_charge_e": [-0.45, 1.47], "change_of_Löwdin_charge_e": 0.88, "back_bonds_an_atom": {"before": 4.0, "kept": 2.0, "broken": 2.0}, "kept_back_bonds": {"to": "Si, Ti", "length_Å": [2.476, 2.549], "ICOHP_eV": [-2.91, -2.67], "ICOBI": [0.481, 0.451]}}, {"atoms": "2 Si, bonded to 3 N of the added atoms", "rise_Å": -0.03, "Bader_charge_e": [-0.69, 2.47], "change_of_Löwdin_charge_e": 1.43, "back_bonds_an_atom": {"before": 4.5, "kept": 1.5, "broken": 3.0, "new": {"Ti": 1.0}}, "kept_back_bonds": {"to": "Si, Ti", "length_Å": [2.57, 2.715], "ICOHP_eV": [-2.77, -1.47], "ICOBI": [0.475, 0.22]}}, {"atoms": "1 Si, bonded to 4 N of the added atoms", "rise_Å": 0.57, "Bader_charge_e": [-0.59, 3.17], "change_of_Löwdin_charge_e": 1.64, "back_bonds_an_atom": {"before": 6.0, "kept": 0.0, "broken": 6.0}}, {"atoms": "4 Ti, bonded to 1 N of the added atoms", "rise_Å": 0.02, "Bader_charge_e": [1.25, 1.33], "change_of_Löwdin_charge_e": 0.07, "back_bonds_an_atom": {"before": 7.2, "kept": 6.2, "broken": 1.0, "new": {"Si": 0.5, "Ti": 1.0}}, "kept_back_bonds": {"to": "Si, Ti", "length_Å": [2.675, 2.682], "ICOHP_eV": [-1.69, -1.73], "ICOBI": [0.351, 0.355]}}, {"atoms": "4 Ti, bonded to 2 N of the added atoms", "rise_Å": 0.07, "Bader_charge_e": [1.24, 1.45], "change_of_Löwdin_charge_e": 0.19, "back_bonds_an_atom": {"before": 8.2, "kept": 6.5, "broken": 1.8, "new": {"Si": 0.2, "Ti": 0.5}}, "kept_back_bonds": {"to": "Si, Ti", "length_Å": [2.672, 2.731], "ICOHP_eV": [-1.7, -1.46], "ICOBI": [0.356, 0.303]}}], "broken_back_bonds_in_the_cell": 18}, "levels_eV": {"work_function_before_and_after": {"r²SCAN+rVV10": [4.5, 4.52], "RPBE": [4.3, 4.31], "rev-vdW-DF2": [4.58, 4.63]}, "its_change": {"r²SCAN+rVV10": 0.02, "RPBE": 0.01, "rev-vdW-DF2": 0.04}}, "other_structures": {"others_that_r²SCAN+rVV10_relaxed_to_within_0.01_to_0.2_eV_a_cell": 1, "some_with_other_sites_or_bonds (which needn't be the next lowest)": [{"r²SCAN+rVV10_energy_above_this_one_eV_a_cell": 0.24, "added_atoms": "6 N bonded to 2 Si and 1 Ti; 2 N bonded to 2 Si and 2 Ti. Broken bonds of the surface's own: 15. New ones: 14."}, {"r²SCAN+rVV10_energy_above_this_one_eV_a_cell": 0.29, "added_atoms": "4 N bonded to 2 Si and 1 Ti; 4 N bonded to 2 Si and 2 Ti. Broken bonds of the surface's own: 15. New ones: 16."}]}, "structure": {"about": "Relaxed in r²SCAN+rVV10, in Cartesian Å, and without its 24 deepest atoms.", "cell": [[12.547, 0.0, 0.0], [-1.763, 12.492, 0.0], [0.0, 0.0, 26.0]], "added": ["N 0.34 3.85 9.34", "N 10.32 11.61 9.32", "N 4.54 1.12 9.24", "N 1.42 1.21 9.22", "N 0.64 11.09 8.77", "N 10.97 1.76 8.67", "N 3.01 3.43 8.64", "N 0.47 2.38 7.02"], "others": ["Si 4.20 10.23 9.98", "Si 7.47 3.95 9.04", "Si 7.55 10.04 8.95", "Si -0.64 5.27 8.81", "Si 1.81 4.65 8.80", "Si 0.09 2.28 8.75", "Si 3.03 1.72 8.68", "Si -0.75 12.11 8.67", "Si 11.30 7.56 8.57", "Ti 2.56 11.78 8.53", "Ti 10.08 9.88 8.51", "Ti 8.68 12.29 8.51", "Ti 6.34 1.56 8.49", "Si 6.59 6.07 8.47", "Ti 9.40 5.52 8.43", "Si 0.45 9.37 8.41", "Ti 5.64 8.57 8.39", "Si 8.28 7.90 8.39", "Ti 1.39 7.04 8.38", "Si 3.03 9.06 8.37", "Si 9.59 2.87 8.35", "Ti 4.94 3.94 8.35", "Si 4.02 6.41 8.32", "Si 5.48 11.37 8.32", "Si 8.13 1.96 6.40", "Ti 0.04 10.96 6.38", "Ti 2.68 3.15 6.36", "Si 3.56 0.59 6.36", "Si 1.81 5.64 6.35", "Ti 7.18 4.66 6.34", "Si 9.88 11.45 6.33", "Ti 11.65 6.24 6.33", "Si 9.91 4.14 6.32", "Ti 10.85 1.57 6.30", "Si 5.41 2.55 6.29", "Ti 8.09 9.38 6.29", "Si 10.80 8.81 6.29", "Si 5.38 9.95 6.29", "Si 2.81 10.38 6.29", "Si 7.23 12.06 6.27", "Si 8.93 6.79 6.27", "Si 6.35 7.26 6.27", "Si 0.91 8.33 6.26", "Ti 3.65 7.80 6.24", "Si 4.47 5.21 6.24", "Ti 6.27 0.00 6.22", "Si 1.05 0.88 6.19", "Si -0.18 3.80 6.14", "Ti 0.91 4.68 4.13", "Ti 4.48 1.56 4.13", "Ti 9.88 7.81 4.13", "Ti 6.30 10.93 4.13", "Ti 5.39 6.25 4.13", "Ti 8.97 3.12 4.13", "Ti 1.81 9.37 4.13", "Ti 0.00 0.00 4.13", "Si 3.63 4.16 4.13", "Si 7.20 1.03 4.13", "Si 0.05 7.28 4.13", "Si 9.02 10.40 4.13", "Si 0.96 11.97 4.13", "Si 4.53 8.84 4.13", "Si 11.69 2.60 4.13", "Si 8.11 5.72 4.13", "Si 7.16 8.33 4.13", "Si 10.74 5.21 4.13", "Si 3.58 11.46 4.13", "Si 1.77 2.09 4.13", "Si 2.67 6.77 4.13", "Si 6.25 3.65 4.13", "Si -0.90 9.90 4.13", "Si 9.83 0.53 4.13"]}, "run_times": ["r²SCAN+rVV10 relaxation of the starting surface in our DFT code, with other functionals' single points, 2 runs (96 atoms): 1,681 to 2,673 s each on 16 vCPUs (AMD EPYC, Intel Xeon).", "r²SCAN+rVV10 relaxations of a gas in our DFT code, with other functionals' single points, 5 runs (1 to 4 atoms): 29 to 352 s each on 8 vCPUs (AMD EPYC, Intel Xeon).", "r²SCAN+rVV10 relaxations with the treatment undone, in our DFT code (96 atoms): 175 s on 32 vCPUs (AMD EPYC).", "r²SCAN+rVV10 relaxations of the surfaces that products leave behind, in our DFT code, with other functionals' single points, 2 runs (95 to 103 atoms): 2,679 to 4,772 s each on 32 vCPUs (Intel Xeon).", "basin hopping on the learned potentials PET-MAD-XS and PET-MAD-S (1.6), 4 runs (104 atoms): 1,260 to 1,661 s each on 16 vCPUs (AMD EPYC, Intel Xeon).", "random changes to structures, with no calculation: 7 s on 4 vCPUs (AMD EPYC).", "relaxations with a learned potential, and not DFT, 2 runs (104 atoms): 1 to 30 s each on one shared H100.", "r²SCAN+rVV10 relaxations of a coverage's candidates in our DFT code, with other functionals' single points, 2 runs (104 atoms): 12,067 to 14,015 s each on 32 vCPUs (Intel Xeon)."]}